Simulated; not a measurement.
{"formula": "LuAg2", "space_group": "I4/mmm", "property": "relaxed structure and ground state", "method": {"name": "B3LYP", "program": "dft", "in_general": "The crystal is relaxed with density functional theory in a plane-wave PAW code, using B3LYP, a hybrid functional that was fitted to molecules, with a fifth of exact exchange, with spin. DFT starts from a learned potential's guess (PET-MAD or PET-OMat) where that lies near the starting structure, and from the starting structure too where the guess goes far. A few collinear magnetic orders are tried wherever a moment survives, and the relaxation keeps the starting symmetry unless such an order lowers it. All this is at 0 K, for perfectly ordered crystals, without zero-point energy, spin–orbit coupling, a Hubbard U or long-range dispersion forces. Here r²SCAN relaxes each crystal first and searches its magnetic orders. B3LYP then relaxes it again on a coarser k-mesh, and its energy is corrected to the usual mesh by the change that r²SCAN shows between the two. In HSE06, where we tested it, that leaves an error of about 2 meV per atom in an insulator, and up to 20 in a metal. Where both functionals give a crystal no moments and a gap of over 0.15 eV, and r²SCAN shows that the coarser mesh displaces its structure, that is corrected in the same way."}, "notes": ["B3LYP began from r²SCAN's result, and ran on a coarser k-mesh. Its energy is corrected to the usual mesh by the change that r²SCAN shows between the two, which in a metal leaves it uncertain by 5 to 20 meV per atom."], "structure": {"cell": {"a": 3.719, "c": 9.311}, "sites": [["Lu", "2a", 0, 0, 0], ["Ag", "4e", 0, 0, 0.3318]], "relaxed_in": "B3LYP", "starting_structure": "a calculated one from the Materials Project", "before_relaxation": {"space_group": "I4/mmm", "cell": {"a": 3.638, "c": 9.055}, "sites": [["Lu", "2a", 0, 0, 0], ["Ag", "4e", 0, 0, 0.3316]]}}, "values": {"volume_Å3_per_atom": 21.47, "density_g_per_cm3": 10.07, "formation_energy_eV_per_atom": -0.354, "band_gap_eV": 0.0, "magnetic_order": "none"}, "notes_on_the_results": {"notes": ["Relaxed LuAg₂: space group I4/mmm, 3 atoms in the primitive cell, 21.47 Å³ per atom, 10.07 g/cm³", "Neighbours: Lu has 10 Ag (8 at 3.06 and 2 at 3.09 Å). Ag has 5 Ag (4 at 3.04 and 1 at 3.13 Å) and 5 Lu (4 at 3.06 and 1 at 3.09 Å). The shortest Lu–Lu distance is 3.72 Å.", "Formation energy: −0.354 eV per atom, from hcp Lu (space group P6_3/mmc, ferromagnetic in the lowest state that our search found in B3LYP, unlike the real metal) and fcc Ag (space group Fm-3m).", "Magnetism: no moments. No lower state with moments came from a search in r²SCAN.", "r²SCAN had relaxed the crystal to 20.06 Å³ per atom.", "Band gap (B3LYP): none, so it is a metal."]}, "run_times": {"this_calculation": ["r²SCAN single point, 6 runs (3 atoms): from 5 s (512 k-points, light settings) to 11 s (3,888 k-points) on 4 vCPUs (AMD EPYC), summing to 43 s.", "r²SCAN relaxation (3 atoms, 600 k-points, 4 steps): 9 s on 4 vCPUs (AMD EPYC).", "r²SCAN relaxation (3 atoms, 3,888 k-points, 5 steps): 12 s on 16 vCPUs (AMD EPYC).", "B3LYP relaxation (3 atoms, 432 k-points, 5 steps): 3.4 min on 16 vCPUs (Intel Xeon).", "Together these used 61 vCPU-minutes."]}}